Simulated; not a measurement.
{"subject": "A step of wet etching: the Si–O bond of Si(OH)₃–OH, attacked in water by HF, with 2 further water molecules", "context": "The molecule can be a dissolved product of etching. The etchant is met in dilute HF. Clusters and etchants are crossed systematically, so this needn't be a workable etch, and one step's rate isn't a film's etch rate.", "cluster_smiles": "O[Si:1](O)(O)[OH:2]", "etchant_smiles": "[FH:3]", "numbered_atoms": "1 is the centre, 2 leaves it, and 3 or an atom like it attacks. Protons on N, O, S and halogens are free to move, so the names are of the starting forms.", "total_charge": 0, "method": {"search": "A learned potential (OrbMol-v2), with a correction for the solvent that we fitted to DFT, searched at random for the complexes, intermediates and saddles, with protons passing directly or by way of the other molecules. It kept only paths on which the named etchant breaks the named bond, though a water may bind the centre too, and which leave the cluster's other bonds whole. So an attack by another of the molecules, on another bond or on a capping group may be faster. Most of that search ran on a quicker network that we taught to copy the potential, which then refined the lowest. All structures are closed shells, so no path by way of radicals, or of the solid's own electrons and holes, was searched.", "structures_and_vibrations": "B3LYP-D4 in PySCF, in a C-PCM continuum of water with SMD's radii (but at least 2 Å for metals), then converged the lowest candidates, followed each saddle downhill to both its ends by relaxations in short steps, and gave the vibrations, by differences of its forces. Its basis is def2-SVP on H to F, and def2-TZVP on heavier atoms without the main groups' f functions, with diffuse functions on N, chalcogens and halogens. Every structure, vibration and energy here is from DFT or beyond. ", "energies": "Final energies are single points by PySCF, in the def2-TZVPD basis with density fitting, in SMD's continuum of water at 25 °C, with SMD18's radii for Br and I and at least 2 Å for each metal. Elements past Kr have def2's scalar-relativistic core potentials, and there is no other relativity, no spin–orbit coupling and no counterpoise correction. The second continuum is C-PCM, with 1.2 times the van der Waals radii (1.32 Å for H, and at least 2.4 Å for metals) and no surface tensions. The values in a vacuum are on the same structures. There most ions with two or more negative charges don't bind their last electrons, which only the basis holds in. CCSD(T) is a composite estimate of its basis limit in a vacuum, with ωB97M-V's solvation energy added: Hartree–Fock in quadruple zeta, MP2's correlation extrapolated from triple and quadruple zeta (both by PySCF), and Psi4's DLPNO-CCSD(T) less its local MP2 in triple zeta, with its normal cut-offs, but for a tight one on pairs and looser ones on triples. The bases are jun-cc-pV(n+d)Z for H, B to F and Al to Cl, cc-pwCVnZ for the d block, and aug-cc-pwCVnZ less its highest diffuse shell for the heavier p block, with core potentials from Cu on. The d block's outer cores and the heavier p block's d shells are correlated, and other cores are frozen. On 14 small reactions of ours, the local approximation was 0.014 eV (0.6% of their mean size) from canonical CCSD(T) on average, and at most 0.04 eV (3%), and bound every complex a little too weakly.", "charges_and_bond_orders": "Charges, Wiberg's bond orders (both in intrinsic atomic orbitals) and frontier levels are ωB97M-V's in SMD. Atoms are numbered by their lines in that point's own structure, and angles are in degrees.", "free_energies": "A free energy adds to each method's energy the zero-point and thermal terms of a rigid rotor and harmonic oscillator, with Grimme's free-rotor entropy for soft modes, at 1 mol/L. Each state is the lowest arrangement that was found for it, with no symmetry number or entropy of conformers, so values are for one bond. Changes of conformer and of hydrogen bonds, the moves of protons away from an intermediate's centre or within the reactants' and products' complexes, and a metal's uptake of water are all taken to be fast.", "barriers_and_rates": "The barrier is the largest rise in free energy along the path, from the separate reactants, their complex, or any intermediate that is reached before that rise's top. B3LYP-D4, with estimated thermal terms, judges which minima off the path are so reached. But where such a minimum seemed deep enough to raise the barrier, and its way in lay within about 30 kJ/mol of that top, ωB97M-V at 25 °C settles it for all methods. Every method's barrier is along the path that is lowest by ωB97M-V, which needn't be its own lowest. Rates are Eyring's, with no tunnelling or recrossing. The continuum is that of pure water at 25 °C at every temperature, which is a rough stand-in for a hot or concentrated bath, and its own entropy is counted in the energy. Bringing molecules together costs a gas's entropy here, so a barrier from the separate reactants probably grows too fast with temperature, by roughly 15 kJ/mol in 100 K, and these rates give no reliable activation energy."}, "known_errors": "These calculations missed their check against measurements, in every method. On 31 measured rates of molecules in water, ωB97M-V's barriers are 13 kJ/mol (17%) off on average, which is over a hundredfold in rate. It orders 49 of 53 clearly different pairs of molecules' rates rightly, but its differences are about as far off as the measured ones are large. Against 19 etch rates of Si, Ge and their compounds, each taken as one site's barrier, it's 27 kJ/mol (30%) off, and orders only 16 of 21 clear pairs rightly, so it doesn't predict selectivities. Its 22 activation energies are 30 kJ/mol (51%) too low on average. No molecule tested an oxidation, fluoride's attack on Si, or any bond of Si or Ge but Si–O, and nothing tested HfO₂, ZrO₂, a low-k film or any III–V compound but AlN. For Si–O bonds, ωB97M-V's barriers are 13 kJ/mol (19%) too high on average for four methylsiloxanes with H₃O⁺ and OH⁻, but 30 (30%) too low against six etch rates of silica. In our own tests, three new searches in place of the one, with an earlier and less thorough way of following them up, moved 102 barriers by 4 kJ/mol (6%) on average, 13 of them by over 10, and by at most 26. Converging and vibrating the structures again in a triple-zeta basis on every atom moved 21 smaller cases' barriers by 1.2 kJ/mol (1.4%) on average, and by at most 4. The forces leave out the grid's response. Adding it, on a finer grid, moved 34 structures' free energies by 0.3 kJ/mol on average (0.4% of a typical barrier), and by at most 3.", "separate_reactants": {"about": "The zero of every level is the cluster alone at 1 mol/L, and the etchant together with its waters at 1 mol/L, each in the continuum.", "cluster": {"centre": "Si2", "centre's_charge": 1.97, "centre's_neighbours": [{"atoms": "Si2–O5", "group": "OH, which leaves", "length_ang": 1.635, "bond_order": 0.75, "charge": -0.92, "hydrogen_bonds_accepted": 0}, {"atoms": "Si2–O1", "group": "OH", "length_ang": 1.635, "bond_order": 0.75, "charge": -0.92, "hydrogen_bonds_accepted": 0, "angle_from_the_leaving_atom": 114}, {"atoms": "Si2–O3", "group": "OH", "length_ang": 1.635, "bond_order": 0.75, "charge": -0.92, "hydrogen_bonds_accepted": 0, "angle_from_the_leaving_atom": 101}, {"atoms": "Si2–O4", "group": "OH", "length_ang": 1.635, "bond_order": 0.75, "charge": -0.92, "hydrogen_bonds_accepted": 0, "angle_from_the_leaving_atom": 114}], "highest_filled_eV": -11.397, "lowest_empty_eV": 0.559}, "etchant_with_its_waters": {"molecules": "HF + 2 H₂O", "highest_filled_eV": -11.916}}, "mechanism": "associative: the centre takes a new group, and the bond breaks afterwards", "lowest_path_found": [{"point": "the reactants' complex", "molecules": "SiH₄O₄ + HF + 2 H₂O", "free_energy_at_25_C_kJ_per_mol": {"ωB97M-V": 23.4, "PBE0-D3(BJ)": 19.8, "r²SCAN-D4": 16.4, "LC-ωPBE-D3(BJ)": 26.8, "CCSD(T)": 27.0, "ωB97M-V in C-PCM": 25.5}, "energy_without_thermal_terms_by_ωB97M-V_kJ_per_mol": -35.4, "centre": "Si2", "centre's_charge": 1.95, "centre's_neighbours": [{"atoms": "Si2–O5", "group": "OH, which leaves", "length_ang": 1.628, "bond_order": 0.77, "charge": -0.94, "hydrogen_bonds_accepted": 0}, {"atoms": "Si2–O1", "group": "OH", "length_ang": 1.632, "bond_order": 0.76, "charge": -0.91, "hydrogen_bonds_accepted": 0, "angle_from_the_leaving_atom": 104}, {"atoms": "Si2–O3", "group": "OH", "length_ang": 1.655, "bond_order": 0.7, "charge": -0.9, "hydrogen_bonds_accepted": 1, "angle_from_the_leaving_atom": 111}, {"atoms": "Si2–O4", "group": "OH", "length_ang": 1.63, "bond_order": 0.76, "charge": -0.93, "hydrogen_bonds_accepted": 0, "angle_from_the_leaving_atom": 115}]}, {"point": "saddle 1", "what": "Between the two ends of its descents, Si2–F6 forms, H13 moves from F6 to O7 and H15 moves from O7 to O8.", "unstable_mode_per_cm": "190i", "that_mode_mostly_changes": ["Si2–F6", "F6–H13"], "free_energy_at_25_C_kJ_per_mol": {"ωB97M-V": 65.5, "PBE0-D3(BJ)": 66.6, "r²SCAN-D4": 56.1, "LC-ωPBE-D3(BJ)": 70.0, "CCSD(T)": 75.4, "ωB97M-V in C-PCM": 77.1}, "energy_without_thermal_terms_by_ωB97M-V_kJ_per_mol": 1.6, "centre": "Si2", "centre's_charge": 1.92, "centre's_neighbours": [{"atoms": "Si2–O5", "group": "OH, which leaves", "length_ang": 1.672, "bond_order": 0.67, "charge": -0.89, "hydrogen_bonds_accepted": 1}, {"atoms": "Si2–O1", "group": "OH", "length_ang": 1.656, "bond_order": 0.73, "charge": -0.92, "hydrogen_bonds_accepted": 0, "angle_from_the_leaving_atom": 119}, {"atoms": "Si2–O3", "group": "OH", "length_ang": 1.683, "bond_order": 0.66, "charge": -0.95, "hydrogen_bonds_accepted": 0, "angle_from_the_leaving_atom": 96}, {"atoms": "Si2–O4", "group": "OH", "length_ang": 1.656, "bond_order": 0.73, "charge": -0.92, "hydrogen_bonds_accepted": 0, "angle_from_the_leaving_atom": 117}, {"atoms": "Si2–F6", "group": "F", "length_ang": 2.116, "bond_order": 0.24, "charge": -0.62, "hydrogen_bonds_accepted": 1, "angle_from_the_leaving_atom": 82}], "other_changing_bonds": [{"atoms": "F6–H13", "length_ang": 1.308, "bond_order": 0.27}, {"atoms": "O7–H13", "length_ang": 1.083, "bond_order": 0.55}, {"atoms": "O7–H15", "length_ang": 1.041, "bond_order": 0.62}, {"atoms": "O8–H15", "length_ang": 1.494, "bond_order": 0.21}]}, {"point": "intermediate 1", "what": "an adduct", "molecules": "SiH₄O₄F⁻ + H₃O⁺ + H₂O", "free_energy_at_25_C_kJ_per_mol": {"ωB97M-V": 53.7, "PBE0-D3(BJ)": 51.8, "r²SCAN-D4": 41.1, "LC-ωPBE-D3(BJ)": 55.7, "CCSD(T)": 61.9, "ωB97M-V in C-PCM": 63.8}, "energy_without_thermal_terms_by_ωB97M-V_kJ_per_mol": -15.8, "centre": "Si2", "centre's_charge": 1.92, "centre's_neighbours": [{"atoms": "Si2–O5", "group": "OH, which leaves", "length_ang": 1.717, "bond_order": 0.61, "charge": -0.85, "hydrogen_bonds_accepted": 1}, {"atoms": "Si2–O1", "group": "OH", "length_ang": 1.679, "bond_order": 0.7, "charge": -0.93, "hydrogen_bonds_accepted": 0, "angle_from_the_leaving_atom": 118}, {"atoms": "Si2–O3", "group": "OH", "length_ang": 1.676, "bond_order": 0.7, "charge": -0.93, "hydrogen_bonds_accepted": 0, "angle_from_the_leaving_atom": 118}, {"atoms": "Si2–O4", "group": "OH", "length_ang": 1.744, "bond_order": 0.55, "charge": -0.9, "hydrogen_bonds_accepted": 1, "angle_from_the_leaving_atom": 92}, {"atoms": "Si2–F6", "group": "F", "length_ang": 1.753, "bond_order": 0.47, "charge": -0.67, "hydrogen_bonds_accepted": 0, "angle_from_the_leaving_atom": 88}]}, {"point": "saddle 2", "what": "Between the two ends of its descents, H16 moves from O7 to O5 and H17 moves from O8 to O7.", "unstable_mode_per_cm": "460i", "that_mode_mostly_changes": ["O7–H17", "O8–H17"], "free_energy_at_25_C_kJ_per_mol": {"ωB97M-V": 51.8, "PBE0-D3(BJ)": 48.7, "r²SCAN-D4": 37.4, "LC-ωPBE-D3(BJ)": 53.1, "CCSD(T)": 60.6, "ωB97M-V in C-PCM": 61.8}, "energy_without_thermal_terms_by_ωB97M-V_kJ_per_mol": -13.2, "note": "By ωB97M-V, with the thermal terms, it lies under a neighbouring minimum, and so is no barrier from that side.", "centre": "Si2", "centre's_charge": 1.92, "centre's_neighbours": [{"atoms": "Si2–O5", "group": "OH, which leaves", "length_ang": 1.754, "bond_order": 0.54, "charge": -0.89, "hydrogen_bonds_accepted": 1}, {"atoms": "Si2–O1", "group": "OH", "length_ang": 1.703, "bond_order": 0.63, "charge": -0.86, "hydrogen_bonds_accepted": 1, "angle_from_the_leaving_atom": 89}, {"atoms": "Si2–O3", "group": "OH", "length_ang": 1.68, "bond_order": 0.7, "charge": -0.93, "hydrogen_bonds_accepted": 0, "angle_from_the_leaving_atom": 91}, {"atoms": "Si2–O4", "group": "OH", "length_ang": 1.68, "bond_order": 0.69, "charge": -0.93, "hydrogen_bonds_accepted": 0, "angle_from_the_leaving_atom": 92}, {"atoms": "Si2–F6", "group": "F", "length_ang": 1.755, "bond_order": 0.47, "charge": -0.67, "hydrogen_bonds_accepted": 0, "angle_from_the_leaving_atom": 177}], "other_changing_bonds": [{"atoms": "O5–H16", "length_ang": 1.545, "bond_order": 0.18}, {"atoms": "O7–H16", "length_ang": 1.027, "bond_order": 0.66}, {"atoms": "O7–H17", "length_ang": 1.265, "bond_order": 0.37}, {"atoms": "O8–H17", "length_ang": 1.161, "bond_order": 0.47}]}, {"point": "intermediate 2", "what": "an adduct", "molecules": "SiH₅O₄F + 2 H₂O", "free_energy_at_25_C_kJ_per_mol": {"ωB97M-V": 22.2, "PBE0-D3(BJ)": 25.9, "r²SCAN-D4": 17.9, "LC-ωPBE-D3(BJ)": 27.8, "CCSD(T)": 25.5, "ωB97M-V in C-PCM": 25.4}, "energy_without_thermal_terms_by_ωB97M-V_kJ_per_mol": -46.7, "note": "It's the same molecule as intermediate 3, but for its conformer and any protons away from the centre, with a like group named as the one that leaves. So no saddle need be crossed between them.", "centre": "Si2", "centre's_charge": 1.94, "centre's_neighbours": [{"atoms": "Si2–O5", "group": "OH₂, which leaves", "length_ang": 1.897, "bond_order": 0.38, "charge": -0.71, "hydrogen_bonds_accepted": 0}, {"atoms": "Si2–O1", "group": "OH", "length_ang": 1.66, "bond_order": 0.72, "charge": -0.92, "hydrogen_bonds_accepted": 0, "angle_from_the_leaving_atom": 85}, {"atoms": "Si2–O3", "group": "OH", "length_ang": 1.661, "bond_order": 0.72, "charge": -0.92, "hydrogen_bonds_accepted": 0, "angle_from_the_leaving_atom": 85}, {"atoms": "Si2–O4", "group": "OH", "length_ang": 1.676, "bond_order": 0.68, "charge": -0.89, "hydrogen_bonds_accepted": 1, "angle_from_the_leaving_atom": 88}, {"atoms": "Si2–F6", "group": "F", "length_ang": 1.701, "bond_order": 0.52, "charge": -0.64, "hydrogen_bonds_accepted": 0, "angle_from_the_leaving_atom": 178}]}, {"point": "saddle 3", "what": "Between the two ends of its descents, Si2–O5 breaks.", "unstable_mode_per_cm": "149i", "that_mode_mostly_changes": ["Si2–O5"], "free_energy_at_25_C_kJ_per_mol": {"ωB97M-V": 23.3, "PBE0-D3(BJ)": 28.6, "r²SCAN-D4": 20.8, "LC-ωPBE-D3(BJ)": 31.7, "CCSD(T)": 26.0, "ωB97M-V in C-PCM": 26.7}, "energy_without_thermal_terms_by_ωB97M-V_kJ_per_mol": -39.1, "centre": "Si2", "centre's_charge": 1.96, "centre's_neighbours": [{"atoms": "Si2–O5", "group": "OH₂, which leaves", "length_ang": 2.262, "bond_order": 0.22, "charge": -0.75, "hydrogen_bonds_accepted": 0}, {"atoms": "Si2–O1", "group": "OH", "length_ang": 1.638, "bond_order": 0.75, "charge": -0.91, "hydrogen_bonds_accepted": 0, "angle_from_the_leaving_atom": 84}, {"atoms": "Si2–O3", "group": "OH", "length_ang": 1.658, "bond_order": 0.7, "charge": -0.89, "hydrogen_bonds_accepted": 1, "angle_from_the_leaving_atom": 82}, {"atoms": "Si2–O4", "group": "OH", "length_ang": 1.64, "bond_order": 0.75, "charge": -0.91, "hydrogen_bonds_accepted": 0, "angle_from_the_leaving_atom": 83}, {"atoms": "Si2–F6", "group": "F", "length_ang": 1.644, "bond_order": 0.56, "charge": -0.62, "hydrogen_bonds_accepted": 0, "angle_from_the_leaving_atom": 179}]}, {"point": "the products' complex", "molecules": "SiH₃O₃F + 3 H₂O", "free_energy_at_25_C_kJ_per_mol": {"ωB97M-V": -3.3, "PBE0-D3(BJ)": -4.3, "r²SCAN-D4": -8.0, "LC-ωPBE-D3(BJ)": 4.1, "CCSD(T)": -5.6, "ωB97M-V in C-PCM": -2.7}, "energy_without_thermal_terms_by_ωB97M-V_kJ_per_mol": -63.0, "centre": "Si2", "centre's_charge": 2.0, "centre's_neighbours": [{"atoms": "Si2–O5", "group": "OH₂, which leaves", "length_ang": 3.701, "bond_order": 0, "charge": -0.72, "hydrogen_bonds_accepted": 2}, {"atoms": "Si2–O1", "group": "OH", "length_ang": 1.628, "bond_order": 0.77, "charge": -0.94, "hydrogen_bonds_accepted": 0}, {"atoms": "Si2–O3", "group": "OH", "length_ang": 1.624, "bond_order": 0.78, "charge": -0.95, "hydrogen_bonds_accepted": 0}, {"atoms": "Si2–O4", "group": "OH", "length_ang": 1.626, "bond_order": 0.77, "charge": -0.94, "hydrogen_bonds_accepted": 0}, {"atoms": "Si2–F6", "group": "F", "length_ang": 1.606, "bond_order": 0.62, "charge": -0.59, "hydrogen_bonds_accepted": 0}]}], "barrier": {"at_25_C_kJ_per_mol": {"ωB97M-V": 65.5, "PBE0-D3(BJ)": 66.6, "r²SCAN-D4": 56.1, "LC-ωPBE-D3(BJ)": 70.0, "CCSD(T)": 75.4, "ωB97M-V in C-PCM": 77.1}, "range_over_the_methods_kJ_per_mol": 21.0, "that_range_as_percent_of_ωB97M-V's_barrier": 32, "by_ωB97M-V_it_runs": "from the separate reactants to saddle 1", "its_parts_by_ωB97M-V_kJ_per_mol": {"energy_in_a_vacuum": -13.6, "the_continuum": 15.3, "zero_point_energy": 11.4, "thermal_enthalpy": -4.6, "minus_T_times_entropy": 57.1}, "the_same_rise_by_the_structures'_B3LYP-D4_kJ_per_mol": 72.2}, "rates": [{"celsius": 25, "barrier_by_ωB97M-V_kJ_per_mol": 65.5, "log10_of_the_rate_per_second_with_1_mol_per_L_of_etchant": {"ωB97M-V": 1.3, "PBE0-D3(BJ)": 1.1, "r²SCAN-D4": 3.0, "LC-ωPBE-D3(BJ)": 0.5, "CCSD(T)": -0.4, "ωB97M-V in C-PCM": -0.7}, "log10_of_the_dilute_rate_constant_from_the_separate_reactants_by_ωB97M-V_L_per_mol_s": 1.3}, {"celsius": 80, "barrier_by_ωB97M-V_kJ_per_mol": 76.3, "log10_of_the_rate_per_second_with_1_mol_per_L_of_etchant": {"ωB97M-V": 1.6, "PBE0-D3(BJ)": 1.4, "r²SCAN-D4": 3.0, "LC-ωPBE-D3(BJ)": 0.9, "CCSD(T)": 0.1, "ωB97M-V in C-PCM": -0.1}}], "another_path": {"mechanism": "associative: the centre takes a new group, and the bond breaks afterwards", "points": ["the reactants' complex", {"point": "saddle 4", "what": "Between the two ends of its descents, Si2–F6 forms, H12 moves from F6 to O8 and H16 moves from O8 to O1.", "unstable_mode_per_cm": "187i", "that_mode_mostly_changes": ["Si2–F6", "F6–H12"], "free_energy_at_25_C_kJ_per_mol": {"ωB97M-V": 68.5, "PBE0-D3(BJ)": 71.8, "r²SCAN-D4": 62.0, "LC-ωPBE-D3(BJ)": 73.4, "CCSD(T)": 76.9, "ωB97M-V in C-PCM": 76.4}, "energy_without_thermal_terms_by_ωB97M-V_kJ_per_mol": 10.9, "centre": "Si2", "centre's_charge": 1.91, "centre's_neighbours": [{"atoms": "Si2–O5", "group": "OH, which leaves", "length_ang": 1.657, "bond_order": 0.72, "charge": -0.92, "hydrogen_bonds_accepted": 0}, {"atoms": "Si2–O1", "group": "OH", "length_ang": 1.679, "bond_order": 0.67, "charge": -0.89, "hydrogen_bonds_accepted": 1, "angle_from_the_leaving_atom": 116}, {"atoms": "Si2–O3", "group": "OH", "length_ang": 1.686, "bond_order": 0.66, "charge": -0.95, "hydrogen_bonds_accepted": 0, "angle_from_the_leaving_atom": 98}, {"atoms": "Si2–O4", "group": "OH", "length_ang": 1.654, "bond_order": 0.73, "charge": -0.92, "hydrogen_bonds_accepted": 0, "angle_from_the_leaving_atom": 122}, {"atoms": "Si2–F6", "group": "F", "length_ang": 2.102, "bond_order": 0.26, "charge": -0.64, "hydrogen_bonds_accepted": 1, "angle_from_the_leaving_atom": 82}], "other_changing_bonds": [{"atoms": "F6–H12", "length_ang": 1.371, "bond_order": 0.23}, {"atoms": "O8–H12", "length_ang": 1.057, "bond_order": 0.59}], "other_imaginary_modes_counted_as_real_per_cm": ["29i"]}, {"point": "intermediate 3", "what": "an adduct", "molecules": "SiH₅O₄F + 2 H₂O", "free_energy_at_25_C_kJ_per_mol": {"ωB97M-V": 23.0, "PBE0-D3(BJ)": 26.6, "r²SCAN-D4": 18.6, "LC-ωPBE-D3(BJ)": 28.4, "CCSD(T)": 26.4, "ωB97M-V in C-PCM": 26.1}, "energy_without_thermal_terms_by_ωB97M-V_kJ_per_mol": -46.6, "note": "It's the same molecule as intermediate 2, but for its conformer and any protons away from the centre, with a like group named as the one that leaves. So no saddle need be crossed between them.", "centre": "Si2", "centre's_charge": 1.94, "centre's_neighbours": [{"atoms": "Si2–O5", "group": "OH, which leaves", "length_ang": 1.676, "bond_order": 0.68, "charge": -0.89, "hydrogen_bonds_accepted": 1}, {"atoms": "Si2–O1", "group": "OH", "length_ang": 1.66, "bond_order": 0.72, "charge": -0.92, "hydrogen_bonds_accepted": 0, "angle_from_the_leaving_atom": 118}, {"atoms": "Si2–O3", "group": "OH", "length_ang": 1.661, "bond_order": 0.72, "charge": -0.92, "hydrogen_bonds_accepted": 0, "angle_from_the_leaving_atom": 118}, {"atoms": "Si2–O4", "group": "OH₂", "length_ang": 1.896, "bond_order": 0.38, "charge": -0.71, "hydrogen_bonds_accepted": 0, "angle_from_the_leaving_atom": 88}, {"atoms": "Si2–F6", "group": "F", "length_ang": 1.701, "bond_order": 0.52, "charge": -0.64, "hydrogen_bonds_accepted": 0, "angle_from_the_leaving_atom": 94}]}, "intermediate 2", "saddle 3", "the products' complex"], "barrier_at_25_C_kJ_per_mol": {"ωB97M-V": 68.5, "PBE0-D3(BJ)": 71.8, "r²SCAN-D4": 62.0, "LC-ωPBE-D3(BJ)": 73.4, "CCSD(T)": 76.9, "ωB97M-V in C-PCM": 76.4}}, "net_reaction": {"about": "That bond's reaction with the neutral reagent, between separate molecules in the continuum with no explicit water, each at 1 mol/L but for water, which is pure. Against eight measured equilibria, ωB97M-V's net reactions are 28 kJ/mol (109%) too favourable for the four in which HF replaces a borate's OH, and 6 (47%) off on average for the rest. Against the NBS tables (Wagman et al., J. Phys. Chem. Ref. Data 11, Suppl. 2, 1982), ωB97M-V in SMD hydrates a lone HF 14 kJ/mol (43%) too weakly, and a water 4 kJ/mol (16%) too strongly, which by itself makes the side with HF too high.", "smiles": "F + O[Si](O)(O)O >> O + O[Si](O)(O)F", "free_energy_at_25_C_kJ_per_mol": {"ωB97M-V": -34.2, "PBE0-D3(BJ)": -32.8, "r²SCAN-D4": -36.2, "LC-ωPBE-D3(BJ)": -33.0, "CCSD(T)": -35.1, "ωB97M-V in C-PCM": -31.8}, "energy_without_thermal_terms_by_ωB97M-V_kJ_per_mol": -40.0}, "other_saddles_or_held_points": {"about": "These are the structures' own B3LYP-D4 energies, with no thermal terms, above the reactants' complex. None is on the paths above.", "list": [{"between": ["intermediate 3", "intermediate 1"], "is_a_saddle": true, "energy_kJ_per_mol": 32.7, "changing_bonds_ang": ["O–H 1.55", "O–H 1.02", "O–H 1.27", "O–H 1.16"]}, {"between": ["the reactants' complex", "intermediate 2"], "is_a_saddle": true, "energy_kJ_per_mol": 58.6, "changing_bonds_ang": ["Si–F 2.10", "F–H 1.37", "O–H 1.06"]}]}, "starts_in_the_search": 9094, "series": ["Si–OH, with OH or OSiH₃ on the centre, in which what changes is the number of OSiH₃ groups on the centre", "Si–OH, with OH or F on the centre, in which what changes is the number of F groups on the centre", "Si(OH)₃ bound to a precursor's leftover group, in which what changes is the group that leaves", "Si–OH, with OH or CH₃ on the centre, in which what changes is the number of CH₃ groups on the centre", "Si(OH)₃–OH with each etchant"], "structures_ang": {"the separate cluster": ["O -0.570 -1.533 0.011", "Si 0.000 -0.001 0.001", "O -1.111 1.107 -0.460", "O 1.263 -0.134 -1.029", "O 0.416 0.558 1.480", "H -1.345 -1.737 0.555", "H -1.536 1.007 -1.324", "H 1.793 0.654 -1.218", "H 1.091 0.079 1.984"], "the reactants' complex": ["O -3.074 0.201 0.968", "Si -1.485 0.147 0.599", "O -0.854 -1.382 0.623", "O -0.654 0.976 1.729", "O -1.418 0.777 -0.900", "F 2.086 0.636 1.745", "O 1.036 0.538 -2.130", "O 1.882 -0.996 -0.013", "H -3.352 -0.049 1.862", "H -1.239 -2.045 0.028", "H 0.322 0.899 1.790", "H -0.562 0.720 -1.389", "H 2.061 -0.065 0.988", "H 1.029 0.136 -3.014", "H 1.503 1.383 -2.241", "H 1.711 -0.484 -0.843", "H 1.008 -1.392 0.199"], "saddle 1": ["O 0.967 2.461 0.734", "Si -0.224 1.320 0.598", "O -1.296 1.939 1.738", "O -1.210 1.360 -0.732", "O -0.008 -0.162 1.341", "F 1.156 0.499 -0.780", "O 0.905 -1.662 -1.766", "O -0.506 -2.546 0.125", "H 1.719 2.313 0.142", "H -1.569 2.858 1.612", "H -0.782 1.092 -1.558", "H -0.424 -0.199 2.217", "H 1.063 -0.678 -1.343", "H 1.760 -2.125 -1.812", "H 0.315 -2.145 -1.057", "H -1.447 -2.627 -0.096", "H -0.421 -1.700 0.636"], "intermediate 1": ["O -1.104 -1.264 2.281", "Si -0.714 -0.089 1.147", "O -1.851 0.757 0.252", "O -0.648 -1.279 -0.127", "O 0.945 0.298 0.933", "F -0.775 1.137 2.398", "O 0.180 -0.660 -2.526", "O 1.996 0.531 -1.341", "H -1.189 -0.916 3.180", "H -2.126 1.583 0.673", "H -0.171 -2.085 0.117", "H 1.598 0.464 -0.371", "H 1.261 0.978 1.547", "H -0.252 -0.929 -1.652", "H -0.454 -0.079 -2.975", "H 1.249 0.078 -1.962", "H 2.056 1.475 -1.572"], "saddle 2": ["O 0.580 -1.098 0.485", "Si 0.161 -0.787 -1.137", "O 1.338 -0.668 -2.330", "O -1.461 -0.641 -1.546", "O 0.293 0.928 -0.796", "F 0.080 -2.522 -1.390", "O -0.900 2.070 1.161", "O -0.102 0.265 2.549", "H 0.599 -2.046 0.686", "H 1.517 -1.508 -2.775", "H 0.680 0.512 3.072", "H 0.289 1.472 -1.596", "H 0.224 -0.322 1.774", "H -1.867 -1.481 -1.804", "H -0.480 2.926 1.347", "H -0.456 1.698 0.313", "H -0.495 1.202 1.987"], "intermediate 2": ["O 1.781 -0.723 0.037", "Si 0.533 -0.771 -1.057", "O 0.757 -0.406 -2.662", "O -1.035 -0.843 -0.471", "O 0.472 1.109 -0.804", "F 0.634 -2.451 -1.297", "O 0.223 2.008 1.590", "O -1.639 0.107 2.065", "H 2.146 -1.592 0.258", "H 0.816 -1.183 -3.237", "H -1.512 -0.251 1.154", "H -0.172 1.589 -1.348", "H -2.547 0.446 2.081", "H -1.418 -1.733 -0.508", "H 1.016 1.848 2.126", "H 0.405 1.476 0.150", "H -0.460 1.368 1.923"], "saddle 3": ["O -1.013 -0.662 -1.446", "Si 0.560 -1.006 -1.144", "O 1.493 0.209 -0.509", "O 1.025 -2.558 -0.888", "O -0.141 -1.158 1.002", "F 1.078 -0.917 -2.702", "O 0.240 2.513 0.471", "O -1.586 0.954 1.754", "H -1.655 -0.715 -0.725", "H 2.174 0.545 -1.114", "H 0.774 -2.965 -0.046", "H 0.599 -1.210 1.628", "H -2.451 0.973 1.316", "H -1.038 1.631 1.283", "H -0.071 3.018 -0.296", "H -0.701 -0.392 1.323", "H 0.714 1.739 0.091"], "the products' complex": ["O -0.120 -1.774 -1.034", "Si 0.399 -0.482 -1.879", "O -0.773 0.610 -2.143", "O 1.765 0.162 -1.277", "O 1.707 0.532 1.432", "F 0.810 -1.030 -3.332", "O -0.720 -0.788 1.437", "O -2.319 0.977 0.024", "H -0.387 -1.596 -0.098", "H -1.385 0.812 -1.381", "H 1.809 0.332 -0.303", "H 2.454 0.134 1.908", "H 1.694 1.461 1.714", "H 0.133 -0.335 1.634", "H -0.956 -1.290 2.232", "H -2.269 1.872 0.396", "H -1.844 0.403 0.669"], "saddle 4": ["O -0.073 -0.193 -1.371", "Si -1.421 -0.893 -0.657", "O -1.843 -2.018 -1.840", "O -2.848 -0.061 -0.751", "O -1.115 -1.955 0.578", "F -1.014 0.526 0.839", "O 3.094 1.138 1.435", "O 0.954 1.686 0.109", "H 0.116 -0.529 -2.261", "H -1.272 -2.796 -1.898", "H -2.879 0.706 -0.162", "H 0.105 1.278 0.588", "H -0.833 -1.522 1.397", "H 3.033 0.288 1.903", "H 3.271 1.793 2.130", "H 0.931 1.093 -0.690", "H 1.793 1.458 0.650"], "intermediate 3": ["O 1.727 -0.511 -0.472", "Si 0.608 0.518 -1.140", "O 1.003 2.057 -1.623", "O 0.511 1.263 0.601", "O -1.014 0.121 -1.002", "F 0.745 -0.138 -2.703", "O -0.034 -0.290 2.573", "O -1.989 -1.415 1.089", "H 2.066 -1.176 -1.088", "H 1.117 2.153 -2.580", "H -0.061 2.041 0.697", "H -1.386 -0.266 -1.808", "H -1.882 -2.348 0.850", "H 0.691 -0.906 2.762", "H 0.324 0.644 1.397", "H -0.747 -0.836 2.148", "H -1.680 -0.910 0.299"]}, "run_times": ["search by a learned potential (OrbMol-v2) plus a model of solvation, 2 runs (8 to 17 atoms): 125 to 878 s each on 16 vCPUs (AMD EPYC).", "convergence of saddles, with the descents to their ends, by B3LYP-D4 in C-PCM water, in PySCF, 6 runs (17 atoms): 255 to 794 s each on 4 vCPUs (AMD EPYC).", "relaxation of the lowest candidates by B3LYP-D4 in C-PCM water, in PySCF, 10 runs (2 to 17 atoms): 12 to 265 s each on 4 vCPUs (AMD EPYC).", "vibrations by B3LYP-D4 in C-PCM water, in PySCF, 9 runs (17 atoms): 155 to 222 s each on 16 vCPUs (AMD EPYC, Intel Xeon).", "def2-TZVPD single points in PySCF, in four functionals in SMD water, and in ωB97M-V also in C-PCM and a vacuum, 16 runs (2 to 17 atoms): 11 to 334 s each on 4 vCPUs (AMD EPYC, Intel Xeon).", "search by a learned potential (OrbMol-v2) plus a model of solvation, 4 runs (2 to 9 atoms): 10 to 208 s each on 4 vCPUs (AMD EPYC).", "vibrations by B3LYP-D4 in C-PCM water, in PySCF, 5 runs (2 to 9 atoms): 7 to 67 s each on 4 vCPUs (AMD EPYC)."]}